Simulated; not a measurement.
{"formula": "YNb0.65Ta0.35O4", "space_group": "C2/c", "property": "random alloy", "of": {"alloy": "YNb1-xTaxO4", "x": 0.35}, "method": {"name": "r²SCAN on a special quasirandom cell of 120 atoms, at 0 K and without the entropy of mixing; the gap is HSE06's without spin–orbit coupling, self-consistent on one k-point, plus what a dense mesh adds in the end members, and with degenerate band edges averaged", "program": "The DFT code, and icet 4.0 for the arrangement", "known_error": "In our tests on 35 oxides of early transition metals to which it gave over 4 eV, HSE06's gap was always wider than the measured one, mostly an edge of absorption, by 1.0 eV on average; in 15 alloys, mostly of tetrahedral semiconductors, its bowing was 0.2 eV off on average."}, "notes": ["A point with no name holds a band edge of an end member, and in the alloy may lie on a valley's slope.", "In our tests two codes' mixing energies differed by up to 1.3 meV per atom, which here would be 0.03 eV in the interaction parameter.", "The distances are means over each shared site's 4 nearest atoms.", "Our list of phases has no other structure of this formula, so none was compared.", "Coordinates of k are in the reciprocal axes of the conventional cell."], "values": {"band_gap_eV": 5.28, "band_gap_with_spin_orbit_eV": 5.28, "gap_type": "indirect", "valence_top_at": "Γ", "conduction_bottom_at": "near k = (0.11, 0.01, 0.38)", "least_direct_gap_eV": 5.52, "gaps_to_the_conduction_edge_at_other_points_eV": {"near k = (0.01, 0.11, 0.35)": 5.33, "near k = (0, 0.85, 0)": 5.34, "near k = (0.77, 0, −0.37)": 5.5, "near k = (0.21, 1, −0.29)": 5.6}, "bowing_at_this_x_eV": 0.64, "end_members_gaps_in_this_structure_eV": {"YNbO4": 5.24, "YTaO4": 5.77}, "mixing_energy_meV_per_atom": 0.3, "interaction_parameter_eV_per_shared_site": 0.008, "formation_energy_eV_per_atom": -3.496, "density_g_per_cm3": 6.23, "volume_Å3_per_atom": 12.29, "volume_above_vegards_law_percent": 0.0, "mean_nearest_neighbour_distances_Å": {"Nb–O": 1.89, "Ta–O": 1.9}}, "structure": {"cell": {"a": 7.042, "b": 10.977, "c": 5.078, "beta": 131.31}, "sites": [["Y", "4e", 0, 0.1295, 0.25], [{"Nb": 0.65, "Ta": 0.35}, "4e", 0, 0.6054, 0.25], ["O", "8f", 0.1589, 0.29, 0.661], ["O", "8f", 0.2453, 0.468, 0.2059]], "relaxed_in": "r²SCAN", "starting_structure": "one between the relaxed YNbO4 and YTaO4, both begun in the structure of YNbO4, which is a measured one from the Crystallography Open Database"}, "ground_state": {"method": "r²SCAN", "program": "dft", "energy_above_hull_meV_per_atom": 2}, "notes_on_the_results": {"notes": ["The structure is the supercell's average, in YNbO4's symmetry, and the atoms lie up to 0.05 Å from its sites. A learned potential took the relaxation's first steps, and DFT finished it.", "The formation energy is relative to hcp Y (ferromagnetic in r²SCAN, unlike the real metal; the moments lower it by about 40 meV per atom), bcc Ta, bcc Nb and O₂ molecules."]}, "run_times": {"this_property": ["The learned potential PET-MAD, first guess at the structure, which DFT may not use, 2 runs (12 atoms): 12 to 15 s each on 4 vCPUs (AMD EPYC).", "r²SCAN single point, 6 runs (12 atoms): from 10 s to 17 s (both of those: 75 k-points, spin-polarised) on 4 vCPUs, summing to 79 s.", "r²SCAN relaxation, 2 runs (12 atoms, 75 k-points): 10 s (6 steps) and 12 s (5 steps) on 4 vCPUs (AMD EPYC).", "r²SCAN relaxation (120 atoms, 2×2×2 k-mesh, 5 steps): 75 s on 16 vCPUs (AMD EPYC).", "r²SCAN single point with band energies, 7 runs (12 atoms): from 4 s to 10 s (both of those: 75 k-points, bands at 27 k-points) on 4 vCPUs (AMD EPYC), summing to 52 s.", "r²SCAN single point with band energies, 2 runs: 6 s (12 atoms, 75 k-points, bands at 110 k-points) and 49 s (120 atoms, 1 k-point, bands at 10 k-points) on 16 vCPUs (AMD EPYC).", "The learned potential PET-MAD, relaxations of the shaken end members, with the choice of their supercell (120 atoms): 63 s on 4 vCPUs (AMD EPYC).", "HSE06 single point with band energies, 4 runs (12 atoms, bands at 6 k-points): from 14 s (45 k-points) to 19 s (10 k-points) on 16 vCPUs (AMD EPYC), summing to 66 s.", "icet and the learned potential PET-MAD, search for a special quasirandom structure, and its relaxation to start DFT from (120 atoms): 47 s on 4 vCPUs (AMD EPYC).", "r²SCAN+SOC single point with band energies, 2 runs (12 atoms, 10 k-points, bands at 6 k-points): 12 to 13 s each on 4 vCPUs (AMD EPYC).", "HSE06 single point with unfolded bands (120 atoms, 1 k-point, bands at 6 k-points): 40 min on 16 vCPUs (AMD EPYC).", "Together these used 12 vCPU-hours.", "Its runs, timed or not, include those on its pure end members."]}}